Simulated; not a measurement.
{"formula": "TiAl", "space_group": "Cmcm", "property": "electric field gradients and quadrupole couplings", "method": {"name": "r²SCAN", "program": "dft", "known_error": "In our tests on 74 crystals, 83 quadrupole couplings of various elements lay typically 10% from the measured ones, and within 25% four times in five, though small ones can be far off."}, "notes": ["The gradients are for atoms at rest. Vzz is the tensor's principal value of largest size. A coupling is the size of eQVzz/h, for the isotope's tabulated quadrupole moment Q (Stone, IAEA, INDC(NDS)-0833, 2021)."], "caution": "Some of these results are doubtful; see the notes after them.", "values": {"sites": {"Ti": {"Vzz_1e21_V_per_m2": -4.4, "asymmetry": 0.32, "isotope": "49Ti", "quadrupole_coupling_size_MHz": 26.2, "highest_NQR_line_MHz": 5.57}, "Al": {"Vzz_1e21_V_per_m2": 2.07, "asymmetry": 0.13, "Vzz_axis": "along a", "isotope": "27Al", "quadrupole_coupling_size_MHz": 7.35, "highest_NQR_line_MHz": 2.2}}}, "structure": {"cell": {"a": 3.002, "b": 10.435, "c": 4.172}, "sites": [["Ti", "4c", 0, 0.1672, 0.25], ["Al", "4c", 0, 0.4277, 0.25]], "relaxed_in": "r²SCAN", "starting_structure": "a calculated one from the Alexandria database"}, "ground_state": {"method": "r²SCAN", "program": "dft", "energy_above_hull_meV_per_atom": 55, "magnetic_order": "none"}, "notes_on_the_results": {"notes": ["By Löwdin's projections, Al's p orbital along the axis of Vzz holds 0.78 electrons, and the two across it 0.87 each on average. These counts move charge from anions to cations, so they compare only between sites with like neighbours, and to about 0.03 electron. In our tests an imbalance of under 0.2 electron followed the gradient poorly.", "At Ti, a coarser mesh of k-points may change the gradient by up to a quarter, or by 0.04 × 10²¹ V/m² where it is small.", "The remaining notes are on the crystal's structure and ground state.", "The crystal lies 55 meV per atom above another structure of this formula, one from the Materials Project in space group P4/mmm."]}, "run_times": {"this_property": ["r²SCAN single point with electric field gradients, 2 runs (4 atoms): 7 s (6,000 k-points) and 11 s (15,360 k-points) on 16 vCPUs (AMD EPYC).", "r²SCAN single point (4 atoms, 3,600 k-points): 18 s on 4 vCPUs (AMD EPYC).", "Together these used 6.0 vCPU-minutes."]}}